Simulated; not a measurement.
{"formula": "Pt3Cu12Au", "space_group": "P4/mmm", "property": "electric field gradients and quadrupole couplings", "method": {"name": "r²SCAN", "program": "dft", "known_error": "In our tests on 74 crystals, 83 quadrupole couplings of various elements lay typically 10% from the measured ones, and within 25% four times in five, though small ones can be far off."}, "notes": ["Spin–orbit coupling is left out, which can move the gradients at and beside Pt and Au. In our tests it moved some heavy elements' by next to nothing, and Bi's in Bi₂Se₃ by over half."], "caution": "Some of these results are doubtful; see the notes after them.", "values": {"sites": null}, "structure": {"cell": {"a": 3.696, "c": 14.787}, "sites": [["Pt", "1a", 0, 0, 0], ["Pt", "2g", 0, 0, 0.2484], ["Cu", "1c", 0.5, 0.5, 0], ["Cu", "1d", 0.5, 0.5, 0.5], ["Cu", "2h", 0.5, 0.5, 0.2479], ["Cu", "4i", 0, 0.5, 0.124], ["Cu", "4i", 0, 0.5, 0.3718], ["Au", "1b", 0, 0, 0.5]], "relaxed_in": "r²SCAN", "starting_structure": "a calculated one from the Alexandria database"}, "ground_state": {"method": "r²SCAN", "program": "dft", "energy_above_hull_meV_per_atom": 0, "magnetic_order": "none"}, "notes_on_the_results": {"notes": ["The gradients are for atoms at rest. Vzz is the tensor's principal value of largest size, in 10²¹ V/m², and η its asymmetry. C_Q is the size of eQVzz/h, for ¹⁹⁷Au, which has spin 3/2 and Q = +547 mb (Stone, IAEA, INDC(NDS)-0833, 2021). A site's number counts its element's sites in the structure's order. None is given as a value, since a gradient at Au didn't settle.", "The gradient at Au didn't settle, since its Vzz of about −0.42 changes by 0.34 on a coarser mesh of k-points.", "Vzz at other sites: Pt1 −0.47, Pt2 +0.07, Cu1 +3.11, Cu2 +1.82, Cu3 +3.28, Cu4 +3.14, Cu5 +2.50. Vzz at Pt2 is unsure, since it changes much with the k-points.", "At another element's site that isn't called unsure, a coarser mesh of k-points may change the gradient by up to a quarter, or by 0.04 × 10²¹ V/m² where it is small."]}, "run_times": {"this_property": ["r²SCAN single point with electric field gradients (16 atoms, 864 k-points, 800 eV cutoff): 91 s on 16 vCPUs (Intel Xeon).", "r²SCAN single point with electric field gradients (16 atoms, 484 k-points, 800 eV cutoff): 87 s on 4 vCPUs (AMD EPYC).", "Together these used 30 vCPU-minutes."]}}